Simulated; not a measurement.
{"formula": "Na4Cr2O8·3H2O", "space_group": "Fdd2", "property": "electric field gradients and quadrupole couplings", "method": {"name": "r²SCAN", "program": "dft", "known_error": "In our tests on 74 crystals, 83 quadrupole couplings of various elements lay typically 10% from the measured ones, and within 25% four times in five, though small ones can be far off."}, "notes": ["The gradients are for atoms at rest. Vzz is the tensor's principal value of largest size. A coupling is the size of eQVzz/h, for the isotope's tabulated quadrupole moment Q (Stone, IAEA, INDC(NDS)-0833, 2021). A site's number counts its element's sites in the structure's order.", "Our tests had no ²H. Where water or a CH₃, NH₃ or NH₄ group turns, a measured coupling is an average, and can be far smaller.", "The remaining notes are on the crystal's structure and ground state.", "In a chromate or an alkali metal's vanadate, the gap in r²SCAN can be too wide, as four were by 15 to 23% in our tests."], "caution": "Some of these results are doubtful; see the notes after them.", "structure": {"cell": {"a": 8.596, "b": 34.828, "c": 6.742}, "sites": [["Na", "16b", 0.0428, 0.2463, 0], ["Na", "16b", 0.0883, 0.344, 0.8089], ["Cr", "16b", 0.0136, 0.0621, 0.0653], ["O", "8a", 0, 0, 0.525], ["O", "16b", 0.0544, 0.3941, 0.5657], ["O", "16b", 0.1033, 0.0535, 0.2772], ["O", "16b", 0.1131, 0.3972, 0.0451], ["O", "16b", 0.1171, 0.2176, 0.2916], ["O", "16b", 0.1108, 0.3072, 0.1323], ["H", "16b", 0.0269, 0.0214, 0.4352], ["H", "16b", 0.0641, 0.1647, 0.7313], ["H", "16b", 0.0761, 0.1354, 0.9013]], "relaxed_in": "r²SCAN", "starting_structure": "a calculated one from the Materials Project"}, "values": {"sites": {"Na1": {"Vzz_1e21_V_per_m2": 0.88, "asymmetry": 0.95, "Vzz_axis": "at 84° to its shortest bond (to O)", "isotope": "23Na", "quadrupole_coupling_size_MHz": 2.22, "highest_NQR_line_MHz": 1.26}, "Na2": {"Vzz_1e21_V_per_m2": 0.41, "asymmetry": 0.1, "Vzz_axis": "at 68° to its shortest bond (to O)", "isotope": "23Na", "quadrupole_coupling_size_MHz": 1.04, "highest_NQR_line_MHz": 0.518}, "Cr": {"Vzz_1e21_V_per_m2": -0.56, "asymmetry": 0.9, "isotope": "53Cr", "quadrupole_coupling_size_MHz": 2.03, "highest_NQR_line_MHz": 1.14}, "O1": {"Vzz_1e21_V_per_m2": -12.2, "asymmetry": 0.85, "isotope": "17O", "quadrupole_coupling_size_MHz": 7.58, "highest_NQR_line_MHz": 2.05}, "O2": {"Vzz_1e21_V_per_m2": 3.16, "asymmetry": 0.24, "isotope": "17O", "quadrupole_coupling_size_MHz": 1.95, "highest_NQR_line_MHz": 0.58}, "O3": {"Vzz_1e21_V_per_m2": 3.73, "asymmetry": 0.3, "isotope": "17O", "quadrupole_coupling_size_MHz": 2.31, "highest_NQR_line_MHz": 0.68}, "O4": {"Vzz_1e21_V_per_m2": -14.2, "asymmetry": 0.81, "isotope": "17O", "quadrupole_coupling_size_MHz": 8.78, "highest_NQR_line_MHz": 2.4}, "O5": {"Vzz_1e21_V_per_m2": 3.35, "asymmetry": 0.22, "isotope": "17O", "quadrupole_coupling_size_MHz": 2.07, "highest_NQR_line_MHz": 0.616}, "O6": {"Vzz_1e21_V_per_m2": 3.45, "asymmetry": 0.27, "isotope": "17O", "quadrupole_coupling_size_MHz": 2.13, "highest_NQR_line_MHz": 0.631}, "H1": {"Vzz_1e21_V_per_m2": 3.14, "asymmetry": 0.12, "isotope": "2H", "quadrupole_coupling_size_MHz": 0.217, "highest_NQR_line_MHz": 0.169}, "H2": {"Vzz_1e21_V_per_m2": 3.75, "asymmetry": 0.12, "isotope": "2H", "quadrupole_coupling_size_MHz": 0.259, "highest_NQR_line_MHz": 0.203}, "H3": {"Vzz_1e21_V_per_m2": 3.66, "asymmetry": 0.13, "isotope": "2H", "quadrupole_coupling_size_MHz": 0.253, "highest_NQR_line_MHz": 0.198}}}, "ground_state": {"method": "r²SCAN", "program": "dft", "energy_above_hull_meV_per_atom": 0, "magnetic_order": "none"}, "notes_on_the_results": {"notes": ["Where the asymmetry is near 1, Vzz's sign and axis say little."]}, "run_times": {"this_property": ["r²SCAN single point with electric field gradients (46 atoms, 96 k-points): 28 s on 16 vCPUs (AMD EPYC)."]}}